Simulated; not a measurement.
{"formula": "Ba4SrO5", "space_group": "I4/m", "property": "point defect", "of": {"defect": "F on O's site", "site": ["O", "2b", 0, 0, 0.5]}, "method": {"name": "HSE06 supercell at one k-point, with the atoms held where r²SCAN left them after a search in PBEsol, and corrected for its size", "program": "VASP 6.6.1, with our DFT code for the band gap and the permittivities, and pydefect 0.10.1 for the correction", "known_error": "Twenty donors' levels were 0.13 eV from measured ones on average, but the eight deeper than 0.1 eV were 0.3 off and the worst 1.2."}, "notes": ["Charges from +1 to −1 were calculated, in a supercell of 50 atoms whose images lie 10.2 Å apart. There, at one mean-value k-point, away from Γ, VASP relaxed nine defect structures with PBEsol, and then, with r²SCAN, the best at each charge that the defect held. A relaxation stops, often at its first step in the second functional, once it is predicted to gain under 4 meV more in the first or 8 meV in the second, and that gain is counted. One that runs out of steps may have up to 50 meV left. The size correction (after Kumagai and Oba) uses a static permittivity of 44 to 67 by axis. Of two sites it is on the one that is lowest at a charge of +1, by 0.00 eV in PBEsol. Its other charges were started only there, and on another site its levels may differ.", "Only the nearest neighbours are listed, so longer bonds may be left out.", "The remaining notes are on the crystal's structure and ground state.", "The gap in r²SCAN is typically 20 to 30% too narrow, by our tests."], "caution": "Some of these results are doubtful; see the notes after them.", "values": {"host_band_gap_eV": 3.49, "stable_charges": [1, 0], "transition_levels": [{"charges": "+1/0", "above_valence_band_eV": 3.49, "below_conduction_band_eV": 0.0, "kind": "shallow donor"}]}, "structure": {"cell": {"a": 8.648, "c": 5.472}, "sites": [["Ba", "8h", 0.2024, 0.3985, 0], ["Sr", "2a", 0, 0, 0], ["O", "2b", 0, 0, 0.5], ["O", "8h", 0.0953, 0.7137, 0]], "relaxed_in": "r²SCAN", "starting_structure": "a calculated one from the Alexandria database"}, "ground_state": {"method": "r²SCAN", "program": "our DFT code", "energy_above_hull_meV_per_atom": 15, "magnetic_order": "none"}, "notes_on_the_results": {"notes": ["VASP then ran HSE06 on two of the defect's structures and on the perfect cell, with the atoms held. Those are the states that were stable in r²SCAN or might become so, and the hybrid hasn't tested any other charge. The valence-band top is the perfect cell's highest level, moved by r²SCAN's step from its k-point to the true top, and the gap of 3.5 eV is HSE06's by our DFT code.", "As the Fermi level rises through the gap, the defect's charge goes from +1 to 0. (+1/0) is shallow: no deeper state of its electron was found, and a hydrogen-like model with a calculated band mass of 0.49 free-electron masses binds it by under 0.01 eV. No negative state was found to be stable in the gap.", "Counting from the valence-band top, the study from r²SCAN's energies, in the same gap, has (+1/0) shallow, under 0.01 eV from the conduction-band bottom by a hydrogen-like model.", "At a charge of +1, it has 4 Ba at 2.80 Å and 2 Sr at 2.84 to 2.89 Å, where O had 4 Ba at 2.72 Å and 2 Sr at 2.74 Å.", "In HSE06 some of the charge is in a band at a charge of 0, so that state is left out.", "At a charge of −1 the extra electrons spread widely from each of the search's usual starting structures that settled in PBEsol, whose conduction band lies too low. So four distorted starting structures were relaxed again at a k-point where that band lies 0.63 eV higher. None gave a settled structure with those electrons localised in the gap. A DX centre isn't ruled out.", "These further numbers aren't settled. A state at a charge of 0 isn't counted, since some of the charge is in a band. If it is counted, then by HSE06's own states, at +1 and 0, (+1/0) lies 0.06 eV below the conduction-band bottom. The energy of so spread an electron depends on the cell. At its one k-point, the perfect crystal's lowest empty level lies 0.13 eV above the conduction-band bottom, and the electron gains up to 0.13 eV by exchange with itself.", "A shallow level's depth isn't the hybrid's own, since the model takes its mass and permittivity from the study in r²SCAN. HSE06 often makes so wide a gap too narrow, by a few tenths of an eV or, in the widest, by over 2 eV, so levels may lie further from one edge or both than is given, and one just inside the true gap may be missed."]}, "run_times": {"this_property": ["Our DFT code, r²SCAN single point (10 atoms, 45 k-points): 5 s on 4 vCPUs (AMD EPYC).", "Our DFT code, HSE06 single point with band energies (10 atoms, 45 k-points, bands at 2 k-points): 31 s on 16 vCPUs (AMD EPYC).", "Our DFT code, r²SCAN single point with band energies (10 atoms, 6×6×6 k-mesh, bands at 4 k-points): 8 s on 4 vCPUs (AMD EPYC).", "Our DFT code, r²SCAN DFPT Γ-point phonons, permittivity and Born charges with their ground state (10 atoms, 96 k-points, further k-points of its own for the field's response): 28 s on 16 vCPUs (AMD EPYC).", "pydefect, finite-size charge corrections, 9 runs: 2 to 3 s each on 4 vCPUs (AMD EPYC), summing to 23 s.", "Its runs, timed or not, include those on the perfect crystal, and the semilocal search for the defect's structures."]}}